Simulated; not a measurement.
{"formula": "MgGa2TiO6", "space_group": "R3", "property": "spin–orbit splittings at the band edges", "method": {"name": "r²SCAN with spin–orbit coupling", "program": "dft", "known_error": "In our tests on 11 semiconductors with no atom heavier than tellurium, r²SCAN's split-off energies were typically 5% under the measured ones (in Carrier and Wei, arXiv:cond-mat/0403409), while its gaps are usually too narrow, and its spin splittings have had only one test against measurement (Sakano et al., arXiv:1205.3005)."}, "notes": ["The bands, and so the gap, were made self-consistent with spin–orbit coupling, with no atom moved.", "Coordinates of k are in the reciprocal axes of the conventional cell.", "The remaining notes are on the crystal's structure and ground state.", "In a wide-gap oxide of Ti, V, Nb, Ta, Mo or W, the gap in r²SCAN is typically 0 to 15% below the measured edge of absorption, by our tests."], "structure": {"cell": {"a": 5.025, "c": 13.615}, "sites": [["Mg", "3a", 0, 0, 0], ["Ga", "3a", 0, 0, 0.2144], ["Ga", "3a", 0, 0, 0.7078], ["Ti", "3a", 0, 0, 0.5004], ["O", "9b", 0.002, 0.315, 0.1079], ["O", "9b", 0.0445, 0.6803, 0.2713]], "relaxed_in": "r²SCAN", "starting_structure": "a calculated one from the Alexandria database"}, "values": {"r²SCAN_gap_without_the_coupling_eV": 3.79, "r²SCAN_gap_with_the_coupling_eV": 3.78, "valence_top_at": "near k = (0, 0, 0.62)", "conduction_bottom_at": "zone-boundary point k = (0.5, 0, 0.5)", "valence_spin_splitting_meV": 19, "conduction_spin_splitting_meV": 0, "conduction_spin_splitting_coefficient_α_eV_Å": "under 0.05"}, "ground_state": {"method": "r²SCAN", "program": "dft", "energy_above_hull_meV_per_atom": 55, "magnetic_order": "none"}, "notes_on_the_results": {"notes": ["Without the coupling, neither edge is a threefold level that lies clear of the other bands, so no split-off energy is given.", "Spins at the valence edge: the band's two branches lie 19 meV apart, with their spins along [0 0 1]. The edge is a valley away from the k-points at which time reversal makes them meet, so it has no linear coefficient. Of such points the band comes nearest to the edge at Γ, 51 meV lower, near which its branches part by 2αk, with α of 0.21 eV Å along [0 0 1] and next to nothing across it.", "Spins at the conduction edge: the band's two branches lie within 1 meV of each other. Near the zone-boundary point k = (0.5, 0, 0.5) they have no splitting that is linear in k, or one with a coefficient under 0.05 eV Å. The fit gives about 0.029, which is too small to be resolved here."]}, "run_times": {"this_property": ["r²SCAN+SOC single point with band energies (10 atoms, 98 k-points, with a search for the band edges over many further k-points): 15 s on 16 vCPUs (AMD EPYC)."]}}